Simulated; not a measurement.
{"formula": "KFe(NO3)(PO4)", "space_group": "P-1", "property": "electric field gradients and quadrupole couplings", "method": {"name": "r²SCAN+U (U = 2.5 eV on Fe)", "program": "dft", "known_error": "In our tests on 74 crystals, none a known magnet or with a U, 83 quadrupole couplings lay typically 10% from the measured ones, but small ones can be far off, and in four salts with nearly degenerate d orbitals Fe's Mössbauer splittings were mostly 1.6 to 3 times too large."}, "notes": ["The gradients are for atoms at rest. Vzz is the tensor's principal value of largest size. A coupling is the size of eQVzz/h, for the isotope's tabulated quadrupole moment Q (Stone, IAEA, INDC(NDS)-0833, 2021). A site's number counts its element's sites in the structure's order.", "The gradients are those of the magnetic state, whose order, uneven filling of the orbitals or slight distortion can give a site a gradient or an asymmetry that the structure's symmetry forbids. Where it makes a site's atoms differ, the largest is given. An NQR line leaves out the hyperfine field of that order, which would split it.", "The remaining notes are on the crystal's structure and ground state.", "In our tests on oxides, the gap in r²SCAN with a U missed measured ones by 0.5 eV on average, and was about as often too wide as too narrow.", "r²SCAN+U can choose the wrong magnetic order, or give one to a crystal that really has none."], "caution": "Some of these results are doubtful; see the notes after them.", "structure": {"cell": {"a": 5.078, "b": 6.217, "c": 9.527, "alpha": 86.36, "beta": 80.12, "gamma": 88.79}, "sites": [["K", "2i", 0.1065, 0.3128, 0.3043], ["Fe", "2i", 0.2488, 0.2481, 0.8661], ["P", "2i", 0.3131, 0.742, 0.9326], ["N", "2i", 0.4485, 0.247, 0.5921], ["O", "2i", 0.1246, 0.6857, 0.0739], ["O", "2i", 0.1995, 0.2751, 0.6337], ["O", "2i", 0.2081, 0.9395, 0.8532], ["O", "2i", 0.3318, 0.5576, 0.8311], ["O", "2i", 0.4041, 0.2172, 0.0372], ["O", "2i", 0.4097, 0.7821, 0.3115], ["O", "2i", 0.4552, 0.7513, 0.5352]], "relaxed_in": "r²SCAN+U (U = 2.5 eV on Fe)", "starting_structure": "a calculated one from the Open Quantum Materials Database"}, "values": {"sites": {"K": {"Vzz_1e21_V_per_m2": 1.45, "asymmetry": 0.92, "isotope": "39K", "quadrupole_coupling_size_MHz": 2.12, "highest_NQR_line_MHz": 1.2}, "Fe": {"Vzz_1e21_V_per_m2": -5.21, "asymmetry": 0.87}, "P": {"Vzz_1e21_V_per_m2": -0.45, "asymmetry": 0.17}, "N": {"Vzz_1e21_V_per_m2": 0.46, "asymmetry": 0.52, "Vzz_axis": "at 85° to its shortest bond (to O)", "isotope": "14N", "quadrupole_coupling_size_MHz": 0.226, "highest_NQR_line_MHz": 0.199}, "O1": {"Vzz_1e21_V_per_m2": 9.23, "asymmetry": 0.4, "isotope": "17O", "quadrupole_coupling_size_MHz": 5.72, "highest_NQR_line_MHz": 1.66}, "O2": {"Vzz_1e21_V_per_m2": 21.3, "asymmetry": 0.51, "isotope": "17O", "quadrupole_coupling_size_MHz": 13.2, "highest_NQR_line_MHz": 3.79}, "O3": {"Vzz_1e21_V_per_m2": 9.17, "asymmetry": 0.29, "isotope": "17O", "quadrupole_coupling_size_MHz": 5.68, "highest_NQR_line_MHz": 1.68}, "O4": {"Vzz_1e21_V_per_m2": 9.29, "asymmetry": 0.23, "isotope": "17O", "quadrupole_coupling_size_MHz": 5.75, "highest_NQR_line_MHz": 1.71}, "O5": {"Vzz_1e21_V_per_m2": 9.32, "asymmetry": 0.44, "isotope": "17O", "quadrupole_coupling_size_MHz": 5.77, "highest_NQR_line_MHz": 1.67}, "O6": {"Vzz_1e21_V_per_m2": 21.0, "asymmetry": 0.56, "isotope": "17O", "quadrupole_coupling_size_MHz": 13.0, "highest_NQR_line_MHz": 3.7}, "O7": {"Vzz_1e21_V_per_m2": 20.4, "asymmetry": 0.97, "isotope": "17O", "quadrupole_coupling_size_MHz": 12.7, "highest_NQR_line_MHz": 3.37}}}, "ground_state": {"method": "r²SCAN+U", "program": "dft", "energy_above_hull_meV_per_atom": 0, "magnetic_order": "antiferromagnetic"}, "notes_on_the_results": {"notes": ["By Löwdin's projections, N's p orbital along the axis of Vzz holds 0.98 electrons, and the two across it 1.07 each on average. These counts move charge from anions to cations, so they compare only between sites with like neighbours, and to about 0.03 electron. In our tests an imbalance of under 0.2 electron followed the gradient poorly.", "Where the asymmetry is near 1, Vzz's sign and axis say little."]}, "run_times": {"this_property": ["r²SCAN+U single point with electric field gradients (44 atoms, 72 k-points, spin-polarised): 92 s on 16 vCPUs (Intel Xeon).", "r²SCAN+U single point (44 atoms, 72 k-points, spin-polarised): 3.1 min on 16 vCPUs (Intel Xeon).", "Together these used 74 vCPU-minutes."]}}